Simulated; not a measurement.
{"formula": "Ag2HgSnS4", "space_group": "I-42m", "property": "surface energy and band edges", "of": {"face": "(1 1 0)", "termination": "half a plane of Ag, with S at 0.09 Å beneath it as cut"}, "method": {"name": "r²SCAN+rVV10 on a slab, with HSE06 for the band edges that are marked so", "program": "dft", "known_error": "In our tests on ten faces, ionisation energies were on average 0.4 eV off in HSE06 and 0.8 in r²SCAN, and up to 1.1 and 1.7 too low (MgO), and seven faces' affinities 0.3 and 0.4 eV off on average, and up to 0.9 and 1.2; the surface energy is untested."}, "notes": ["The cut leaves half of one plane on each side, and a face that ends in a whole plane can have very different values.", "The cut breaks 8.3 Ag–S (2.53 Å) and 4.2 Hg–S (2.57 Å) bonds per nm², for the two new faces together.", "The slab is bare and stoichiometric. A learned potential (PET-OMat) chose its cut and starting positions, from which r²SCAN+rVV10 relaxed it, with its middle held. A reconstruction may have been missed.", "The remaining notes are on the crystal's structure and ground state.", "The ground state's two gaps alone don't show whether spin–orbit coupling has inverted the bands.", "r²SCAN+rVV10 puts Cu's and Ag's filled d levels too high, so such a compound's gap is typically 0.6 to 1.1 eV too narrow, and can close."], "caution": "Some of these results are doubtful; see the notes after them.", "values": {"surface_energy_J_per_m2": 0.52, "ionisation_energy_eV": 6.32, "electron_affinity_eV": 6.05, "ionisation_energy_hse06_eV": 6.78, "electron_affinity_hse06_eV": 5.83, "gap_at_face_eV": 0.27, "tensile_surface_stress_averaged_over_directions_N_per_m": 0.4, "outer_atoms_move_out_from_slab_middle_A": {"Ag": -0.85}}, "structure": {"cell": {"a": 5.719, "c": 11.889}, "sites": [["Ag", "4d", 0, 0.5, 0.25], ["Hg", "2a", 0, 0, 0], ["Sn", "2b", 0, 0, 0.5], ["S", "8i", 0.2385, 0.2385, 0.3772]], "relaxed_in": "r²SCAN+rVV10", "starting_structure": "a calculated one from the Alexandria database", "slab": {"atoms": 40, "thickness_A": 20.2, "surface_cell": {"a": 7.19, "b": 7.19, "gamma": 111.5}}}, "ground_state": {"method": "r²SCAN+rVV10", "program": "dft", "energy_above_hull_meV_per_atom": 21, "magnetic_order": "none"}, "notes_on_the_results": {"notes": ["Relaxing moves Ag atoms by up to 1.3 Å, so the values are of a face that has rearranged, and may no longer end as it was cut.", "The values leave out spin–orbit coupling, which takes the crystal's gap from 0.27 to 0.24 eV, and can move both band edges. If it inverts the bands, the real face may have states that cross the gap."]}, "run_times": {"this_property": ["The learned potential PET-OMat, first guess at the structure, which DFT may not use (8 atoms): 9 s on 4 vCPUs (AMD EPYC).", "The learned potential PET-OMat, screening and relaxations of candidate slabs, 3 runs (at most 128 atoms): from 52 s (1 face) to 5.1 min (13 faces) on 16 vCPUs, summing to 7.2 min.", "r²SCAN+rVV10 relaxation in a fixed cell, 6 runs (cell with vacuum): from 16 s (24 atoms, 16 k-points, 4 steps) to 2.1 min (64 atoms, 12 k-points, 6 steps) on 16 vCPUs (AMD EPYC), summing to 6.0 min.", "r²SCAN+rVV10 single point, 11 runs: from 12 s (32 atoms, 25 k-points, cell with vacuum) to 3.8 min (64 atoms, 40 k-points, cell with vacuum) on 16 vCPUs, summing to 11 min.", "r²SCAN+rVV10 single point, 4 runs: from 13 s (8 atoms, 150 k-points) to 42 s (24 atoms, 9 k-points, cell with vacuum) on 4 vCPUs (AMD EPYC), summing to 88 s.", "r²SCAN+rVV10 single point with band energies, 3 runs (cell with vacuum): from 43 s (32 atoms, 25 k-points, bands at 28 k-points) to 2.2 min (64 atoms, 12 k-points, bands at 17 k-points) on 16 vCPUs (AMD EPYC), summing to 4.3 min.", "r²SCAN+rVV10 single point with band energies, 2 runs (8 atoms, bands at 1 k-point): 6 s (75 k-points) and 7 s (5×5×5 k-mesh) on 4 vCPUs (AMD EPYC).", "HSE06 single point with band energies, 2 runs (8 atoms, 75 k-points): 19 s (bands at 2 k-points) and 24 s (bands at 3 k-points) on 16 vCPUs (AMD EPYC).", "HSE06 single point, 4 runs: from 23 s (8 atoms, 75 k-points) to 42 min (48 atoms, 6 k-points, cell with vacuum) on 16 vCPUs (AMD EPYC), summing to 51 min.", "Together these used 21 vCPU-hours.", "These runs were for 3 cuts of its faces together."]}}